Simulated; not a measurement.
{"formula": "RbNaPb2I6", "space_group": "R3", "property": "orbital make-up of the electronic states", "method": {"name": "r²SCAN+rVV10, with Löwdin's projections of the states", "program": "our DFT code", "known_error": "In our tests on 61 crystals, our DFT code and VASP agreed within 0.05 eV on a centre and 1 point on a share nine times in ten, but another choice of orbitals often changes a share by 10 to 60% of itself, and typically moves a centre by 0.1 eV, or by 0.3 for an early metal's d and 0.7 for a metal's p."}, "notes": ["Our DFT code projects the states on free atoms' orbitals, made orthogonal by Löwdin's method, and our own script averages over energy, so counts and shares are approximate.", "A shell's centre is the mean energy of the middle 80% of its filled states, over all its element's atoms, and its marks are the means around their 10% and 90% points. Its count includes its share of the bonds, so a formally empty shell has one too.", "Energies are from the valence-band top, and states are counted down to −17 eV. A shell may have gaps between its marks, so its centre is a mean and needn't be a level. Weight in a distant band can pull a mark far out, and the centre too.", "The shares of the highest filled and the lowest empty state are means over any states that are degenerate with them. Those within 0.3 eV can differ, since a flatter band nearby can outweigh that state.", "The rest of the states lies in shells that aren't named, such as most elements' outer s, or in no orbital, as between the atoms. Most metals' empty p shells aren't projected on, so their neighbours' counts and shares take in part of that weight.", "These states are calculated without spin–orbit coupling, which would split I 5p, Pb 6p and Rb 4p.", "The remaining notes are on the crystal's structure and ground state.", "Without spin–orbit coupling, the gap in r²SCAN+rVV10 of a halide of Tl or Pb is typically about 10% too narrow.", "With spin–orbit coupling a gap in r²SCAN+rVV10 is usually too narrow, so it needn't be nearer the real one than the gap without."], "structure": {"cell": {"a": 8.331, "c": 21.99}, "sites": [["Rb", "3a", 0, 0, 0], ["Na", "3a", 0, 0, 0.483], ["Pb", "3a", 0, 0, 0.2882], ["Pb", "3a", 0, 0, 0.7979], ["I", "9b", 0.0078, 0.3493, 0.5494], ["I", "9b", 0.0144, 0.6081, 0.052]], "relaxed_in": "r²SCAN+rVV10", "starting_structure": "a calculated one from the Alexandria database"}, "values": {"filled_shells": {"Rb 4p": {"electrons_per_atom": 6.0, "centre_eV": -10.18, "lower_mark_eV": -10.2, "upper_mark_eV": -10.1}, "Pb 6s": {"electrons_per_atom": 2.0, "centre_eV": -7.13, "lower_mark_eV": -9.1, "upper_mark_eV": -1.9}, "Pb 6p": {"electrons_per_atom": 1.6, "centre_eV": null, "lower_mark_eV": null, "upper_mark_eV": -1.6}, "I 5p": {"electrons_per_atom": 5.4, "centre_eV": -1.51, "lower_mark_eV": -2.8, "upper_mark_eV": -0.7}}, "shares_within_0.3_eV_of_the_valence_band_top_percent": {"I 5p": 77, "Pb 6s": 20, "Pb 6p": 2, "the rest": 1}, "shares_within_0.3_eV_of_the_conduction_band_bottom_percent": {"Pb 6p": 76, "I 5p": 10, "the rest": 13}, "shares_of_the_highest_filled_state_percent": {"I 5p": 77, "Pb 6s": 22, "the rest": 1}, "shares_of_the_lowest_empty_state_percent": {"Pb 6p": 81, "I 5p": 8, "the rest": 11}}, "ground_state": {"method": "r²SCAN+rVV10", "program": "our DFT code", "energy_above_hull_meV_per_atom": 53, "magnetic_order": "none"}, "notes_on_the_results": {"notes": ["Part of Pb 6p lies far down, among the s bands, which pull its lower mark down to −11.6 eV, and can pull its centre too, which comes out at −3.43 eV, so neither is given as a value.", "The highest energy at which Rb 4p holds most of the states is −10.14 eV, and the next band begins 1.90 eV above that."]}, "run_times": {"this_property": ["Our DFT code, r²SCAN+rVV10 single point with density of states (10 atoms, 4×4×4 k-mesh, 8×8×8 k-mesh for the density of states): 60 s on 16 vCPUs (Intel Xeon)."]}}